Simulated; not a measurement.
{"formula": "CaCr4S8", "space_group": "R-3m", "property": "electric field gradients and quadrupole couplings", "method": {"name": "r²SCAN", "program": "dft", "known_error": "In our tests on 74 crystals, none a known magnet or with a U, 83 quadrupole couplings lay typically 10% from the measured ones, but small ones can be far off, and in four salts with nearly degenerate d orbitals Fe's Mössbauer splittings were mostly 1.6 to 3 times too large."}, "notes": ["The gradients are for atoms at rest. Vzz is the tensor's principal value of largest size. A coupling is the size of eQVzz/h, for the isotope's tabulated quadrupole moment Q (Stone, IAEA, INDC(NDS)-0833, 2021). A site's number counts its element's sites in the structure's order.", "The gradients are those of the magnetic state, whose order, uneven filling of the orbitals or slight distortion can give a site a gradient or an asymmetry that the structure's symmetry forbids. Where it makes a site's atoms differ, the largest is given. An NQR line leaves out the hyperfine field of that order, which would split it.", "The remaining notes are on the crystal's structure and ground state.", "Without a U, r²SCAN can turn an insulating sulfide or selenide with moments into a metal, as r²SCAN did GaV₄S₈ in our tests, though most such metals had no gap in HSE06 either.", "r²SCAN can give a metal moments that are too large, or that the real one lacks, and can choose the wrong order."], "caution": "Some of these results are doubtful; see the notes after them.", "values": {"sites": {"Ca": {"Vzz_1e21_V_per_m2": -1.54, "asymmetry": 0.0, "isotope": "43Ca", "quadrupole_coupling_size_MHz": 1.51, "highest_NQR_line_MHz": 0.325}, "Cr1": {"Vzz_1e21_V_per_m2": 0.15, "asymmetry": 0.0, "isotope": "53Cr", "quadrupole_coupling_size_MHz": 0.55, "highest_NQR_line_MHz": 0.275}, "Cr2": {"Vzz_1e21_V_per_m2": 0.92, "asymmetry": 0.21, "isotope": "53Cr", "quadrupole_coupling_size_MHz": 3.34, "highest_NQR_line_MHz": 1.68}, "S1": {"Vzz_1e21_V_per_m2": -5.91, "asymmetry": 0.0, "Vzz_axis": "along c", "isotope": "33S", "quadrupole_coupling_size_MHz": 9.92, "highest_NQR_line_MHz": 4.96}, "S2": {"Vzz_1e21_V_per_m2": -3.59, "asymmetry": 0.37, "Vzz_axis": "along c", "isotope": "33S", "quadrupole_coupling_size_MHz": 6.02, "highest_NQR_line_MHz": 3.08}}}, "structure": {"cell": {"a": 6.843, "c": 19.847}, "sites": [["Ca", "3a", 0, 0, 0], ["Cr", "3b", 0, 0, 0.5], ["Cr", "9d", 0.5, 0, 0.5], ["S", "6c", 0, 0, 0.2338], ["S", "18h", 0.1652, 0.8348, 0.5677]], "relaxed_in": "r²SCAN", "starting_structure": "a calculated one from the Materials Project"}, "ground_state": {"method": "r²SCAN", "program": "dft", "energy_above_hull_meV_per_atom": 61, "magnetic_order": "ferromagnetic"}, "notes_on_the_results": {"notes": ["By Löwdin's projections, S1's p orbital along the axis of Vzz holds 1.62 electrons, and the two across it 1.46 each on average; S2's p orbital along the axis of Vzz holds 1.62 electrons, and the two across it 1.52 each on average. These counts move charge from anions to cations, so they compare only between sites with like neighbours, and to about 0.03 electron. In our tests an imbalance of under 0.2 electron followed the gradient poorly.", "At Ca, Cr1 and Cr2, a coarser mesh of k-points may change the gradient by up to a quarter, or by 0.04 × 10²¹ V/m² where it is small.", "The remaining notes are on the crystal's structure and ground state.", "Learned potentials relaxed some other structures of this formula and put them higher, and DFT didn't calculate them, so one may still be lower."]}, "run_times": {"this_property": ["r²SCAN single point with electric field gradients, 2 runs (13 atoms, spin-polarised): 16 s (432 k-points) and 39 s (800 k-points) on 16 vCPUs (AMD EPYC).", "r²SCAN single point (13 atoms, 8×8×8 k-mesh, spin-polarised): 34 s on 16 vCPUs (AMD EPYC).", "Together these used 24 vCPU-minutes."]}}